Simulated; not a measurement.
{"formula": "Rb2AgSrCl5", "space_group": "Cmc2_1", "property": "refractive index and optical absorption", "method": {"name": "r²SCAN+rVV10 by independent particles, moved to HSE06's gap, without excitons, local fields, phonons or spin–orbit coupling", "program": "dft", "known_error": "In our tests on 54 crystals with direct gaps over 1.2 eV, it missed the refractive index measured below the gap by 3% on average, while Abbe numbers were about a quarter too high, and absorption near the edge was often only half the measured."}, "notes": ["The onsets rest on HSE06's gap, which is too narrow in such halides, and leave out excitons, which lower a real edge and so take back part of that error. In our tests on five, that gap lay from 1.5 eV under the measured edge of absorption to 0.3 above it.", "The remaining notes are on the crystal's structure and ground state.", "r²SCAN+rVV10 puts Cu's and Ag's filled d levels too high, so such a compound's gap is typically 1 to 2 eV too narrow, and can close."], "caution": "Some of these results are doubtful; see the notes after them.", "values": {"refractive_index_at_long_wavelengths": 1.67, "electronic_permittivity": 2.8, "refractive_index_at_589_nm": 1.7, "refractive_index_at_589_nm_by_polarisation": {"along a": 1.71, "along b": 1.69, "along c": 1.69}, "birefringence_at_long_wavelengths": 0.014, "birefringence_at_589_nm": 0.016, "abbe_number": 43, "onset_of_direct_absorption_at_1_per_μm_eV": 4.69, "onset_above_band_gap_eV": 0.09, "onset_of_direct_absorption_at_10_per_μm_eV": 6.84, "direct_absorption_at_589_nm_per_μm": 0, "efficiency_of_an_ideal_solar_cell_0.5_μm_thick_by_direct_absorption_percent": 0.0}, "structure": {"cell": {"a": 4.352, "b": 18.347, "c": 13.183}, "sites": [["Rb", "4a", 0, 0.1105, 0], ["Rb", "4a", 0, 0.1258, 0.3825], ["Ag", "4a", 0, 0.4875, 0.2216], ["Sr", "4a", 0, 0.2037, 0.6824], ["Cl", "4a", 0, 0.05, 0.6341], ["Cl", "4a", 0, 0.2891, 0.0373], ["Cl", "4a", 0, 0.3054, 0.3266], ["Cl", "4a", 0, 0.3602, 0.6882], ["Cl", "4a", 0, 0.4996, 0.9107]], "relaxed_in": "r²SCAN+rVV10", "starting_structure": "a calculated one from the Alexandria database"}, "ground_state": {"method": "r²SCAN+rVV10", "program": "dft", "energy_above_hull_meV_per_atom": 22, "magnetic_order": "none"}, "notes_on_the_results": {"notes": ["Every transition is moved up by 1.04 eV, which makes the least direct gap 4.60 eV, as in HSE06. That is also its band gap.", "The transition across r²SCAN+rVV10's least direct gap, at Γ, is weak: its Kane energy 2|p|²/m is 0.95 eV, as a mean over polarisations (2.8 along a, 0.00 along b and 0.00 along c). The first transition at that point whose mean Kane energy is 1 eV or more lies 1.61 eV higher.", "Some polarisation reaches 1 per μm at 4.61 eV, and at 5.31 eV all of them do, a spread of 0.70 eV. By axis, it is first reached at 4.61 eV along a, 5.31 eV along b and 4.73 eV along c.", "Up to 12 eV, the mean ε₂, smoothed by 0.1 eV, has a peak of 3.7 at 9.3 eV.", "Spin–orbit coupling, which is left out, narrows the band gap by 0.06 eV, and may move the onsets by as much."]}, "run_times": {"this_property": ["HSE06 single point with band energies (18 atoms, 10 k-points, bands at 4 k-points): 43 s on 16 vCPUs (Intel Xeon).", "r²SCAN+rVV10 single point with independent-particle optics (18 atoms, 40 k-points, 20-point k-mesh for the optics, 185 bands, k·p interpolation between the k-points): 2.8 min on 4 vCPUs (Intel Xeon).", "r²SCAN+rVV10 single point with independent-particle optics (18 atoms, 40 k-points, 1 k-point for the optics, 55 empty bands): 1.7 min on 4 vCPUs (Intel Xeon).", "Together these used 30 vCPU-minutes."]}}